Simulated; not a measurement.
{"formula": "YAl3N4", "space_group": "Cm", "property": "a dopant's or impurity's charge states, levels and formation energy", "of": {"defect": "Zn on Al's site", "site": ["Al", "2a", 0.2359, 0, 0.8852]}, "series": ["Guests on Al's site in YAl3N4 (Cm)", "Zn on Al's site in different crystals"], "results": {"r²SCAN": {"method": {"name": "r²SCAN supercell at one k-point, searched from several starting structures in PBEsol, corrected for its size, and set against HSE06's band edges, with the energies of the states that are stable or nearly so from a larger supercell of 144 atoms", "program": "VASP 6.6.1 for the supercells and the alignment of the band edges, and our DFT code for the host's permittivities, gap in HSE06 and competing phases, with our own scripts for the search, the relaxations and the size correction", "known_error": "As it's run here, 23 levels of single acceptors were 0.20 eV from measured ones on average, or 48% of their mean depth, and mostly too deep. It gave no value for 1 more, which may be the harder ones. The tests of the method as it's run here weren't blind: the calculation, and our rules for which values count, were refined after results on those cases had been seen, though nothing was fitted to them. With earlier builds and no larger supercell, a blind test missed our pass mark on 15 acceptors, whose depths were 0.20 eV from measured ones on average (75% of the mean depth), and mostly too large. Formation energies were checked only for 8 interstitial 3d metals in Si, and were 0.43 eV (16%) from measured ones on average, and mostly too low.", "formation_energies": "They are VASP's, all lowered by 0.03 eV, which is our DFT code's difference from it on single points at a charge of −1, each with its own elements. That is because VASP's PAW files here are lighter."}, "values": {"host_band_gap_in_HSE06_eV": 3.71, "stable_charges": null, "transition_levels": [{"charges": "+3/+1", "above_valence_band_eV": null, "below_conduction_band_eV": null}, {"charges": "+1/0", "above_valence_band_eV": null, "below_conduction_band_eV": null}, {"charges": "0/-1", "above_valence_band_eV": 0.97, "below_conduction_band_eV": 2.74}], "formation_energy_with_fermi_level_at_valence_band_top_eV": {"+3": 0.5, "+2": 1.08, "+1": null, "0": 1.5, "-1": 2.47}, "formation_energy_with_fermi_level_in_mid_gap_eV": 0.62, "growth_for_these_energies": {"favours_the_defect": "most", "chemical_potentials_from_elements_at_0_K_eV": {"Zn": 0.0, "Al": -2.23}, "in_equilibrium_with": ["the phases into which the crystal would decompose, in its place", "N₂ gas at 1000 K and 1 bar", "elemental Zn", "solid AlN from the Materials Project"]}, "unpaired_electrons": {"+3": null, "+1": 0, "0": 1, "-1": 0}}, "bader_charges": {"method": "Bader's partition of r²SCAN's density in our DFT code, on VASP's structures and spins, in units of e. They are usually much smaller than formal charges.", "by_the_cell's_charge": {"+3": {"guest": 1.02, "atom_that_it_replaces": 2.47, "nearest_neighbours": [{"element": "N", "count": 3, "mean_charge": -1.69, "in_the_perfect_crystal": -2.36}]}, "0": {"guest": 1.03, "atom_that_it_replaces": 2.47, "nearest_neighbours": [{"element": "N", "count": 4, "mean_charge": -2.11, "in_the_perfect_crystal": -2.39}]}, "−1": {"guest": 1.02, "atom_that_it_replaces": 2.47, "nearest_neighbours": [{"element": "N", "count": 4, "mean_charge": -2.21, "in_the_perfect_crystal": -2.39}]}}}, "second_code": {"method": "Our DFT code repeated the stable states in r²SCAN as single points on VASP's structures and spins, with its own PAW files and its own energies of the elements. It then searched each for a lower electronic state, with the spin free and the atoms held. The structures, the band edges, any change in a larger supercell and any hydrogen-like estimate are taken from the first calculation, so those aren't checked.", "levels_above_valence_band": {"(0/−1)": {"VASP_eV": 0.97, "dft_eV": 0.97, "difference_as_percent_of_the_gap": -0.1}}, "formation_energy_from_the_elements_in_mid_gap": {"VASP_eV": 2.88, "dft_eV": 2.85, "difference_as_percent": -1.2}, "search_by_charge": {"+3": "It found no state more than 0.05 eV lower.", "0": "It found no state more than 0.05 eV lower.", "−1": "It found no state more than 0.05 eV lower."}}, "g0w0": {"method": "Our DFT code ran G₀W₀ from r²SCAN, without spin–orbit coupling, on the host's own cell, with a k-mesh of 4×3×4, and on the defect's closed shells, with the supercell's 72 sites and one k-point. A closed shell's quasiparticle gives the level with the atoms held, and our own code corrects that for the cell's size, taking its charge as a point. VASP's energy of the relaxation that follows is added where an electron leaves, and subtracted where one arrives. A level that takes several electrons at once is the mean of its steps. These levels weren't converged in the cell's size or checked against measurements, and a d or f level can depend strongly on the functional from which G₀W₀ starts.", "host's_gap_eV": 4.09, "levels": {"(0/−1)": {"r²SCAN's_level_as_percent_of_HSE06's_gap": 26, "G₀W₀'s_level_above_its_valence_band_eV": 0.71, "as_percent_of_its_gap": 17, "steps": [{"from_charge": -1, "to_charge": 0, "r²SCAN's_relaxation_energy_eV": 0.28, "change_in_a_larger_supercell_eV": -0.03}]}}}}, "HSE06": {"method": {"name": "HSE06 supercell at one k-point, with the atoms relaxed from where r²SCAN left them after a search in PBEsol, and also from where the other hybrid did, and corrected for its size, with r²SCAN's changes of energy in a larger supercell of 144 atoms", "program": "Our DFT code, after the semilocal runs in VASP 6.6.1, with our own scripts for the search, the relaxations and the size correction", "known_error": "As it's run here, 22 levels of single acceptors were 0.12 eV from measured ones on average, or 29% of their mean depth. It gave no value for 2 more, which may be the harder ones. The tests of the method as it's run here weren't blind: the calculation, and our rules for which values count, were refined after results on those cases had been seen, though nothing was fitted to them."}, "values": {"host_band_gap_eV": 3.73, "stable_charges": null, "transition_levels": [{"charges": "+3/0", "above_valence_band_eV": null, "below_conduction_band_eV": null}, {"charges": "0/-1", "above_valence_band_eV": 0.68, "below_conduction_band_eV": 3.05}], "capture_of_a_carrier": {"charge_before": 0, "captures": "electron", "zero_phonon_line_eV": 3.05, "relaxation_energy_eV": 0.59, "mean_phonon_energy_meV": 64, "huang_rhys_factor": 9.2, "classical_barrier_to_nonradiative_capture_eV": 2.56, "emission_peak_if_radiative_eV": 2.46, "emission_width_at_300_K_eV": 0.5}}}, "DD-RSH-CAM": {"method": {"name": "DD-RSH-CAM supercell at one k-point, with the atoms relaxed from where r²SCAN left them after a search in PBEsol, and also from where the other hybrid did, and corrected for its size, with r²SCAN's changes of energy in a larger supercell of 144 atoms", "program": "Our DFT code, after the semilocal runs in VASP 6.6.1, with our own scripts for the search, the relaxations and the size correction", "known_error": "As it's run here, 20 levels of single acceptors were 0.53 eV from measured ones on average, or 122% of their mean depth, and mostly too deep. We count that as a miss. It gave no value for 4 more, which may be the harder ones. The tests of the method as it's run here weren't blind: the calculation, and our rules for which values count, were refined after results on those cases had been seen, though nothing was fitted to them."}, "values": {"host_band_gap_eV": 4.26, "stable_charges": null, "transition_levels": [{"charges": "+3/0", "above_valence_band_eV": null, "below_conduction_band_eV": null}, {"charges": "0/-1", "above_valence_band_eV": 1.17, "below_conduction_band_eV": 3.09}], "capture_of_a_carrier": {"charge_before": 0, "captures": "electron", "zero_phonon_line_eV": 3.09, "relaxation_energy_eV": 0.74, "mean_phonon_energy_meV": 64, "huang_rhys_factor": 11.5, "classical_barrier_to_nonradiative_capture_eV": 1.88, "emission_peak_if_radiative_eV": 2.35, "emission_width_at_300_K_eV": 0.56}}}}, "formation_energy_from_the_elements_in_mid_gap": {"about": "The guest comes from its element at 0 K, and any atom that it replaces returns to its own, so no compound limits their chemical potentials. The Fermi level is in the middle of HSE06's gap, and each method has its own lowest charge there. The elements have r²SCAN's structures and magnetic orders in each method, but for weak moments and moves worth under 0.05 eV, and any change that r²SCAN found in a larger supercell is added in each. Unless it's noted otherwise, the r²SCAN and rev-vdW-DF2 values are VASP's, shifted by our DFT code's difference from it on single points in r²SCAN. The HSE06 value comes from the same code and supercells as its levels, with no dispersion forces. The rev-vdW-DF2 value comes from single points in VASP on r²SCAN's structures and spins, at each charge within 0.5 eV of the lowest in r²SCAN. HSE06's and rev-vdW-DF2's formation energies haven't been checked against measurements.", "r²SCAN": {"program": "VASP, shifted towards our DFT code", "charge": -1, "energy_eV": 2.85}, "HSE06": {"program": "our DFT code", "charge": -1, "energy_eV": 2.76, "by_charge_with_fermi_level_at_valence_band_top_eV": {"0": 3.94, "−1": 4.62}}, "rev-vdW-DF2": {"program": "VASP, shifted towards our DFT code", "charge": -1, "energy_eV": 2.79}, "agreement": {"on_the_sign": "they agree", "spread_eV": 0.09, "spread_as_percent_of_the_mean_size": 3}}, "explaining_quantities": {"about": "These are for the first supercell, and the charges that came out stable, except those whose energy is only an estimate. Each functional relaxes from the last one's structure, and stops once it's predicted to gain under 8 meV more (16 in r²SCAN, after its first step), so distances may be a few hundredths of an Å off its own minimum, or still the last one's. One k-point can split bonds that should be equal, by as much as 6% for a soft centre in a narrow gap, and so a splitting of that size doesn't show a real distortion. A guest's move off its site may be false too. Orbitals are Kohn–Sham ones at the supercell's one k-point, which misses the band edges, and count from that functional's own valence-band top with no correction for the cell's charge, so they aren't transition levels. The nearest atoms needn't all be bonded.", "host_band_edges_on_r²SCAN's_structure_with_the_mean_potentials_aligned": {"r²SCAN": {"valence_band_top_eV": 0.0, "conduction_band_bottom_eV": 2.99}, "HSE06": {"valence_band_top_eV": -0.67, "conduction_band_bottom_eV": 3.04}}, "host_static_permittivity_in_r²SCAN_principal_values": [9.7, 9.8, 11.6], "r²SCAN": {"moments_and_shares": "within VASP's atomic spheres", "nearest_atoms_of_the_replaced_atom_Å": {"N": [1.91, 1.93, 1.93, 2.06]}, "by_charge": {"+3": {"is_settled": false, "nearest_atoms_Å": {"N": [1.91, 1.96, 2.01, 2.58]}, "guest_off_its_site_Å": 0.71, "largest_move_of_a_host_atom_Å": 1.48, "the_cell's_moment_μB": 0, "highest_filled_orbital": {"eV": 0.32, "percent_on_the_guest": 9}, "lowest_empty_orbital": {"eV": 1.32, "percent_on_the_guest": 2}}, "0": {"is_settled": false, "nearest_atoms_Å": {"N": [2.05, 2.05, 2.11, 2.25]}, "guest_off_its_site_Å": 0.08, "largest_move_of_a_host_atom_Å": 0.18, "the_cell's_moment_μB": 1, "moment_on_the_guest_μB": 0.01, "highest_filled_orbital": {"eV": -0.04, "percent_on_the_guest": 1}, "lowest_empty_orbital": {"eV": 0.26, "percent_on_the_guest": 4}}, "-1": {"is_settled": false, "nearest_atoms_Å": {"N": [2.07, 2.07, 2.09, 2.29]}, "guest_off_its_site_Å": 0.04, "largest_move_of_a_host_atom_Å": 0.2, "the_cell's_moment_μB": 0, "highest_filled_orbital": {"eV": 0.11, "percent_on_the_guest": 4}, "lowest_empty_orbital": {"eV": 3.77, "percent_on_the_guest": 3}}}}, "HSE06": {"moments_and_shares": "Hirshfeld's and Voronoi's, in our DFT code", "nearest_atoms_of_the_replaced_atom_Å": {"N": [1.91, 1.93, 1.93, 2.07]}, "by_charge": {"+3": {"is_settled": false, "nearest_atoms_Å": {"N": [1.91, 1.96, 2.05, 2.53]}, "guest_off_its_site_Å": 0.73, "largest_move_of_a_host_atom_Å": 1.4, "the_cell's_moment_μB": 0, "highest_filled_orbital": {"eV": 0.49, "percent_on_the_guest": 6}, "lowest_empty_orbital": {"eV": 2.63, "percent_on_the_guest": 2}}, "0": {"is_settled": false, "nearest_atoms_Å": {"N": [2.04, 2.04, 2.18, 2.21]}, "guest_off_its_site_Å": 0.14, "largest_move_of_a_host_atom_Å": 0.22, "the_cell's_moment_μB": 1, "moment_on_the_guest_μB": 0.02, "highest_filled_orbital": {"eV": -0.04, "percent_on_the_guest": 1}, "lowest_empty_orbital": {"eV": 1.19, "percent_on_the_guest": 3}}, "-1": {"is_settled": false, "nearest_atoms_Å": {"N": [2.07, 2.07, 2.09, 2.3]}, "guest_off_its_site_Å": 0.04, "largest_move_of_a_host_atom_Å": 0.21, "the_cell's_moment_μB": 0, "highest_filled_orbital": {"eV": 0.11, "percent_on_the_guest": 3}, "lowest_empty_orbital": {"eV": 4.55, "percent_on_the_guest": 3}}}}, "DD-RSH-CAM": {"moments_and_shares": "Hirshfeld's and Voronoi's, in our DFT code", "nearest_atoms_of_the_replaced_atom_Å": {"N": [1.91, 1.93, 1.93, 2.07]}, "by_charge": {"+3": {"is_settled": false, "nearest_atoms_Å": {"N": [1.92, 1.96, 2.07, 2.48]}, "guest_off_its_site_Å": 0.73, "largest_move_of_a_host_atom_Å": 1.3, "the_cell's_moment_μB": 0, "highest_filled_orbital": {"eV": 0.43, "percent_on_the_guest": 6}, "lowest_empty_orbital": {"eV": 3.64, "percent_on_the_guest": 6}}, "0": {"is_settled": false, "nearest_atoms_Å": {"N": [2.05, 2.05, 2.21, 2.22]}, "guest_off_its_site_Å": 0.16, "largest_move_of_a_host_atom_Å": 0.24, "the_cell's_moment_μB": 1, "moment_on_the_guest_μB": 0.01, "highest_filled_orbital": {"eV": -0.04, "percent_on_the_guest": 1}, "lowest_empty_orbital": {"eV": 2.28, "percent_on_the_guest": 2}}, "-1": {"is_settled": false, "nearest_atoms_Å": {"N": [2.09, 2.09, 2.09, 2.33]}, "guest_off_its_site_Å": 0.04, "largest_move_of_a_host_atom_Å": 0.22, "the_cell's_moment_μB": 0, "highest_filled_orbital": {"eV": 0.09, "percent_on_the_guest": 2}, "lowest_empty_orbital": {"eV": 5.16, "percent_on_the_guest": 3}}}}}, "structure": {"host": {"relaxed_in": "r²SCAN", "relaxed_by": "our DFT code", "cell": {"a": 11.845, "b": 3.271, "c": 5.736, "beta": 118.34}, "sites": [["Y", "2a", 0, 0, 0], ["Al", "2a", 0.2359, 0, 0.8852], ["Al", "2a", 0.4979, 0, 0.4855], ["Al", "2a", 0.7508, 0, 0.414], ["N", "2a", 0.053, 0, 0.6809], ["N", "2a", 0.3036, 0, 0.2896], ["N", "2a", 0.5731, 0, 0.2669], ["N", "2a", 0.7878, 0, 0.784]], "starting_structure": "an ordered model of a disordered alloy, made by putting other elements into a structure from the Materials Project or the Crystallography Open Database and relaxing it with the learned potential PET-OMat"}, "defect_in_r²SCAN": {"supercell_vectors_Å": [[0.0, -9.812, 0.0], [9.133, 0.0, 5.029], [-8.634, -4.906, 5.067]], "the_16_nearest_atoms_from_the_guest_by_charge_Å": {"+3, not settled": [["N", 1.09, 1.57, -0.04], ["N", -1.82, -0.25, -0.68], ["N", 0.18, -1.53, 1.29], ["N", -0.38, -1.05, 2.33], ["Al", -1.76, 1.44, -1.54], ["Al", 1.56, 1.43, -1.86], ["N", -0.18, 1.4, -2.56], ["Al", -1.67, -2.0, -1.37], ["N", 0.02, -1.94, -2.23], ["Al", 0.07, 3.01, 0.55], ["Y", -3.06, -0.43, 1.14], ["Y", 2.87, 1.27, 1.21], ["Y", 2.53, -1.97, 1.11], ["N", -1.55, 3.01, -0.46], ["Al", 1.81, -1.93, -2.19], ["N", 2.57, -0.25, -2.47]], "0, not settled": [["N", 0.87, -1.76, -0.57], ["N", 0.88, 1.76, -0.57], ["N", -1.73, -0.01, -1.22], ["N", -0.4, 0.0, 2.21], ["Y", -3.02, 0.0, 0.56], ["Al", 1.39, 1.66, -2.39], ["Y", 2.73, -1.63, 0.57], ["Al", 1.39, -1.66, -2.4], ["Y", 2.75, 1.63, 0.57], ["Al", -1.84, 1.68, -2.09], ["Al", -1.84, -1.69, -2.09], ["Al", -0.08, 3.28, -0.03], ["Al", -0.08, -3.29, -0.03], ["Al", 1.39, 0.0, 3.03], ["Al", -1.34, 1.63, 2.7], ["Al", -1.34, -1.64, 2.7]], "-1, not settled": [["N", 0.93, -1.77, -0.55], ["N", 0.93, 1.77, -0.54], ["N", -1.75, 0.0, -1.13], ["N", -0.34, 0.0, 2.26], ["Y", -3.07, 0.0, 0.59], ["Al", -1.78, -1.64, -2.03], ["Al", -1.78, 1.64, -2.03], ["Al", 1.43, -1.66, -2.37], ["Al", 1.43, 1.66, -2.37], ["Y", 2.77, 1.62, 0.6], ["Y", 2.77, -1.63, 0.6], ["Al", -0.03, -3.28, -0.01], ["Al", -0.03, 3.28, 0.0], ["Al", 1.44, 0.0, 3.07], ["Al", -1.29, 1.63, 2.72], ["Al", -1.29, -1.63, 2.72]]}}}, "notes": {"on all the methods": ["Charges from +3 to −1 were calculated, in a supercell of 72 atoms whose images lie 9.8 Å apart. There, at one mean-value k-point, away from Γ, VASP relaxed 128 defect structures with PBEsol, and then, with r²SCAN, the best at each charge that the defect held. A relaxation stops, often at its first step in the second functional, once it is predicted to gain under 4 meV more in the first or 8 meV in the second (16 after its first step), and that gain is counted. One that runs out of steps may have up to 50 meV left. The size correction (after Kumagai and Oba) uses a static permittivity of 9.7 to 11.6 by axis. Of the structures in PBEsol, 32 began from random distortions on the reported site, at charges of +3, +2, 0 and −1, and 22 of these came to no usable end. Where PBEsol left other forms near the best there, the lowest few were relaxed in r²SCAN too. Last, six in PBEsol began from the best structure of a nearby charge. That stage found no clearly lower state that is counted. Each of three sites of Al had its own search through the charges. The numbers here are for the site Al1, on which the defect costs least in r²SCAN, to within 0.05 eV, at a charge of 0.", "The levels on the other sites are only for information, and are from r²SCAN's energies in the first supercell, counted from HSE06's valence-band top. On Al2 it costs 0.36 eV more in mid-gap, and has (+2/0) at 0.69 eV; (0/−1) at 0.80 eV.", "This Zn has no valence electron left to give once the defect's charge is −1, so at +3 the further holes are on the host's atoms.", "Only the nearest neighbours are listed, so longer bonds may be left out.", "An element's sites are numbered in the order in which the structure lists them.", "Every value leaves out spin–orbit coupling, which in r²SCAN hardly changes the host's gap.", "The host was relaxed with its symmetry kept. On a coarser k-mesh that both codes took, VASP's gap with the supercell's PAW files differs from our DFT code's in HSE06 by −0.021 eV (−0.6%), and in DD-RSH-CAM by −0.032 eV (−0.8%).", "DD-RSH-CAM's share of exact exchange comes from the electronic permittivity in r²SCAN, and wasn't made self-consistent. Fitted to the screening in the random-phase approximation on r²SCAN's bands, its inverse range is 1.39 Å⁻¹.", "The search can still miss a lower structure. In 91 settled defects of a random sample, twelve further random starting structures at each charge that they held lowered the least energy at some Fermi level by over 0.1 eV in 11, in r²SCAN's first supercell. The median of those falls was 0.4 eV (17% of the gap), and the largest 1.9 eV. Counting unstable charges too, 27 of 424 states fell by over 0.1 eV. This record's values include no such further random structures.", "To scale any error here, 0.1 eV is 2.7% of this crystal's gap in HSE06. The tests and other runs of ours that the methods' notes cite mostly used earlier builds of the programs."], "on r²SCAN": ["Aligned by the mean electrostatic potential, HSE06's valence-band top lies 0.67 eV below r²SCAN's, and its conduction-band bottom 0.05 eV above r²SCAN's, whose gap is 2.99 eV with the supercell's settings. Unless it is said below, a deep level stays put while those edges move, so its depth changes by that edge's shift.", "With r²SCAN, VASP also relaxed the states that are stable or nearly so in a larger supercell, of 144 atoms whose images lie 12.4 Å apart, and corrected them likewise. That changed their energies by −0.17 eV at +3, −0.05 eV at +2, −0.09 eV at +1, 0.00 eV at 0, −0.01 eV at 0 with the hole trapped and −0.03 eV at −1. The results include those changes, while the structures and the relaxation that follows a capture are the first cell's. Any other charge takes the change of the nearest one that was repeated without a trapped carrier. Counting from the valence-band top, the first cell alone gave (+3/0) at 0.28 eV; (0/−1) at 1.00 eV. Not all of that is settled.", "At a charge of −1, it has 4 N at 2.07 to 2.29 Å, where Al had 4 N at 1.91 to 2.06 Å. At a charge of 0, with one unpaired electron and 35% of the atoms' spin on one N, it has 4 N at 2.05 to 2.25 Å, where Al had 4 N at 1.91 to 2.06 Å. At a charge of +3, it has 3 N at 1.91 to 2.01 Å, where Al had 4 N at 1.91 to 2.06 Å (of which 1 N is now 2.58 Å away), and lies 0.7 Å off the site, and one N atom has moved 1.5 Å off its site, and two N have formed a bond of 1.27 Å.", "At a charge of +1 it or the atoms near it can rearrange, but the best such structure that was found misses being stable by 0.63 eV where it comes nearest: it has 4 N at 1.95 to 2.24 Å, where Al had 4 N at 1.91 to 2.06 Å, and lies 0.6 Å off the site, and one N atom has moved 1.2 Å off its site, and two N have formed a bond of 1.54 Å.", "These energies put the crystal 276 meV per atom above its competing phases of other formulas, so it is taken as level with them, which narrows the chemical potentials' range or fixes them.", "The following capture's numbers are only for information, and aren't settled, since its level may in truth be shallow. At a charge of 0 the defect can capture an electron from the conduction-band bottom, which frees 2.74 eV. The atoms then move, by 1.3 amu^½ Å in mass-weighted distance, and give 0.36 eV to phonons, so the emission peaks at 2.38 eV. Of that relaxation, 0.17 eV is the correction for the cell's size, mostly for the ions' polarisation beyond it. The motion and its forces are only those within the cell. By the forces that set off that motion, the phonons' mean energy is 67 meV, and so the Huang–Rhys factor is 5.4. That makes the band 0.36 eV wide at half its height in the cold, and 0.39 eV at 300 K. The two states' parabolas cross 4.0 eV up, which is the classical barrier to capture without light. Any error in HSE06's gap passes into these energies.", "The spin isn't settled, since in the first supercell, with two unpaired electrons the charge of +3 lies only about 0.12 eV higher than with none.", "The closed shell at a charge of +1 came out unstable beside a stable open one, from whose structure it may not have been started. So a lower form or spin of it may have been missed, and its energy and levels aren't settled.", "These numbers aren't settled, and are only for information. The charges that came out stable are +3, 0 and −1. With the Fermi level at the valence-band top, the formation energy came out at 1.80 eV at a charge of +1. Counted from the valence-band top, the runs put the level (+3/0) at 0.34 eV.", "N₂ is taken as no richer than at 1000 K and 1 bar, and all else is at 0 K. With the Fermi level less than 1.24 eV below the conduction-band bottom its energy is below zero, so it would form until it had pushed the Fermi level back. No growth is in equilibrium with so unstable a crystal. ", "The depth of the level (0/−1) is nearly all the valence-band top's move to HSE06's and the size correction, so it may in truth be shallow. HSE06 often makes so wide a gap too narrow, by a few tenths of an eV or, in the widest, by over 2 eV, so levels may lie further from one edge or both than is given, and one just inside the true gap may be missed. The edges' error also passes into the formation energies of charged states, and of those with a shallow or localised carrier.", "The chemical potentials rest on energies at 0 K in r²SCAN, by our DFT code, of the elements, the host and any competing phases, each relaxed within its symmetry and searched for lower magnetic states in small cells. Those phases were picked from lists of known and predicted crystals by earlier calculations and learned potentials' estimates, so one may have been missed. Unmeasured cells that seem to be only the host with a little of the guest weren't counted."], "on HSE06": ["Our DFT code then relaxed the perfect cell and eight of the defect's structures in HSE06, on the same lattice. The perfect cell's atoms moved by up to 0.01 Å, which gained 0.02 eV, and the defect's structures were given the same moves beforehand. The valence-band top and the gap of 3.73 eV are HSE06's by our DFT code for the crystal's own cell, whose atoms were relaxed likewise, but on a k-mesh and with its symmetry kept. That widened the gap by 0.02 eV.", "The study in r²SCAN has these doubts. The closed shell at a charge of +1 came out unstable beside a stable open one, from whose structure it may not have been started. So a lower form or spin of it may have been missed, and its energy and levels aren't settled. The hybrid started only from its structures and what those became in the other hybrid, so a level beside a charge of +1 isn't settled here either.", "At each structure's end our DFT code searched for a lower electronic state, with the net spin free. The atoms were held in that search, so it can miss a state that is lower only once they have moved. For the states that count it found none more than 0.03 eV lower.", "At a charge of +3 the defect was also relaxed from the structure and spin that it has in DD-RSH-CAM, which gave no clearly lower state that it holds tightly.", "With r²SCAN, VASP also relaxed the states that are stable or nearly so in a larger supercell, of 144 atoms whose images lie 12.4 Å apart, and corrected them likewise. That changed their energies by −0.17 eV at +3, −0.05 eV at +2, −0.09 eV at +1, 0.00 eV at 0 and −0.03 eV at −1. HSE06 wasn't run in that cell, and its energies at those charges are given the same changes. Any other charge takes the change of the nearest one that was repeated without a trapped carrier. Where its own hole is spread and not trapped, that state takes the change of the one without it.", "As the Fermi level rises through the gap, the defect's charge seems to go from +3 to 0, then −1. (+3/0) isn't settled, and came out 0.47 eV above the valence-band top and 3.26 eV below the conduction-band bottom. It takes more than one electron at once (negative U), and there the charge +2 lies 0.33 eV higher and +1 lies 0.52 eV higher. (0/−1) lies 0.68 eV above the valence-band top and 3.05 eV below the conduction-band bottom.", "Counting from the valence-band top, the study from r²SCAN's energies, in HSE06's gap of 3.71 eV on r²SCAN's structure, has (+3/0) at 0.34 eV; (0/−1) at 0.97 eV. Not all of that study's levels are settled.", "At a charge of −1, it has 4 N at 2.07 to 2.30 Å, where Al had 4 N at 1.91 to 2.07 Å. At a charge of 0, with one unpaired electron and 57% of the atoms' spin on one N, it has 4 N at 2.04 to 2.21 Å, where Al had 4 N at 1.91 to 2.07 Å. At a charge of +3, it has 3 N at 1.91 to 2.05 Å, where Al had 4 N at 1.91 to 2.07 Å (of which 1 N is now 2.53 Å away), and lies 0.7 Å off the site, and one N atom has moved 1.4 Å off its site, and two N have formed a bond of 1.24 Å.", "At a charge of +1 it can rearrange, but the best such structure that was found misses being stable by 0.52 eV where it comes nearest: it has 4 N at 1.95 to 2.23 Å, where Al had 4 N at 1.91 to 2.07 Å, and lies 0.6 Å off the site, and one N atom has moved 1.2 Å off its site, and two N have formed a bond of 1.55 Å.", "The defect's own relaxation in HSE06 gained 0.07 eV at +3, 0.02 eV at +2, 0.01 eV at +1, 0.06 eV at 0 and 0.01 eV at −1.", "At a charge of 0 the defect can capture an electron from the conduction-band bottom, which frees 3.05 eV. The atoms then move, by 2.0 amu^½ Å in mass-weighted distance, and give 0.59 eV to phonons, so the emission peaks at 2.46 eV. Of that relaxation, 0.18 eV is the correction for the cell's size, mostly for the ions' polarisation beyond it. The motion and its forces are only those within the cell. By the forces that set off that motion, the phonons' mean energy is 64 meV, and so the Huang–Rhys factor is 9.2. That makes the band 0.46 eV wide at half its height in the cold, and 0.50 eV at 300 K. The two states' parabolas cross 2.6 eV up, which is the classical barrier to capture without light. Any error in HSE06's gap passes into these energies. Stiff modes rule the phonons' mean energy, so the Huang–Rhys factor is a lower bound. This hybrid's light, as it's calculated here, wasn't checked against measurement.", "HSE06 often makes so wide a gap too narrow, by a few tenths of an eV or, in the widest, by over 2 eV, so levels may lie further from one edge or both than is given, and one just inside the true gap may be missed.", "The search can miss holes that are trapped on separate anions, and the hybrid was given a further start for them only where its notes say so, on one choice of atoms. So a state with several holes may lie lower than any here, by some tenths of an eV or more, which would move or add levels on the valence band's side."], "on DD-RSH-CAM": ["Our DFT code then relaxed the perfect cell and eight of the defect's structures in DD-RSH-CAM, on the same lattice. The perfect cell's atoms moved by up to 0.01 Å, which gained 0.03 eV, and the defect's structures were given the same moves beforehand. The valence-band top and the gap of 4.26 eV are DD-RSH-CAM's by our DFT code for the crystal's own cell, whose atoms were relaxed likewise, but on a k-mesh and with its symmetry kept. That widened the gap by 0.04 eV. DD-RSH-CAM's share of exact exchange falls from 100% at short range to 20% at long range, which is the inverse of the crystal's electronic permittivity, and is half way between at 0.3 Å.", "The study in r²SCAN has these doubts. The closed shell at a charge of +1 came out unstable beside a stable open one, from whose structure it may not have been started. So a lower form or spin of it may have been missed, and its energy and levels aren't settled. The hybrid started only from its structures and what those became in the other hybrid, so a level beside a charge of +1 isn't settled here either.", "At each structure's end our DFT code searched for a lower electronic state, with the net spin free. The atoms were held in that search, so it can miss a state that is lower only once they have moved. At a charge of +3 the state that counts is that search's, with opposed moments and no net spin, and lies 0.04 eV below the state with no net spin from which the search began, which is part of its gain on relaxing.", "At a charge of +3 the defect was also relaxed from the structure and spin that it has in HSE06, which gave no clearly lower state that it holds tightly.", "With r²SCAN, VASP also relaxed the states that are stable or nearly so in a larger supercell, of 144 atoms whose images lie 12.4 Å apart, and corrected them likewise. That changed their energies by −0.17 eV at +3, −0.05 eV at +2, −0.09 eV at +1, 0.00 eV at 0 and −0.03 eV at −1. DD-RSH-CAM wasn't run in that cell, and its energies at those charges are given the same changes. Any other charge takes the change of the nearest one that was repeated without a trapped carrier. Where its own hole is spread and not trapped, that state takes the change of the one without it.", "As the Fermi level rises through the gap, the defect's charge seems to go from +3 to 0, then −1. (+3/0) isn't settled, and came out 0.98 eV above the valence-band top and 3.28 eV below the conduction-band bottom. It takes more than one electron at once (negative U), and there the charge +2 lies 0.51 eV higher and +1 lies 0.74 eV higher. (0/−1) lies 1.17 eV above the valence-band top and 3.09 eV below the conduction-band bottom.", "Counting from the valence-band top, the study from r²SCAN's energies, in HSE06's gap of 3.7 eV, has (+3/0) at 0.34 eV; (0/−1) at 0.97 eV. That puts (+3/0) 3.37 eV and (0/−1) 2.74 eV below HSE06's conduction-band bottom. Not all of that study's levels are settled.", "At a charge of −1, it has 4 N at 2.09 to 2.33 Å, where Al had 4 N at 1.91 to 2.07 Å. At a charge of 0, with one unpaired electron and 65% of the atoms' spin on one N, it has 4 N at 2.05 to 2.22 Å, where Al had 4 N at 1.91 to 2.07 Å. At a charge of +3, it has 3 N at 1.92 to 2.07 Å, where Al had 4 N at 1.91 to 2.07 Å (of which 1 N is now 2.48 Å away), and lies 0.7 Å off the site, and one N atom has moved 1.3 Å off its site, and two N have formed a bond of 1.24 Å.", "At a charge of +1 it can rearrange, but the best such structure that was found misses being stable by 0.74 eV where it comes nearest: it has 4 N at 1.97 to 2.22 Å, where Al had 4 N at 1.91 to 2.07 Å, and lies 0.6 Å off the site, and one N atom has moved 1.2 Å off its site, and two N have formed a bond of 1.55 Å.", "The defect's own relaxation in DD-RSH-CAM gained 0.22 eV at +3, 0.04 eV at +2, 0.03 eV at +1, 0.04 eV at 0 and 0.02 eV at −1.", "At a charge of 0 the defect can capture an electron from the conduction-band bottom, which frees 3.09 eV. The atoms then move, by 2.2 amu^½ Å in mass-weighted distance, and give 0.74 eV to phonons, so the emission peaks at 2.35 eV. Of that relaxation, 0.18 eV is the correction for the cell's size, mostly for the ions' polarisation beyond it. The motion and its forces are only those within the cell. By the forces that set off that motion, the phonons' mean energy is 64 meV, and so the Huang–Rhys factor is 12. That makes the band 0.51 eV wide at half its height in the cold, and 0.56 eV at 300 K. The two states' parabolas cross 1.9 eV up, which is the classical barrier to capture without light. Any error in DD-RSH-CAM's gap passes into these energies. Stiff modes rule the phonons' mean energy, so the Huang–Rhys factor is a lower bound. This hybrid's light, as it's calculated here, wasn't checked against measurement.", "The search can miss holes that are trapped on separate anions, and the hybrid was given a further start for them only where its notes say so, on one choice of atoms. So a state with several holes may lie lower than any here, by some tenths of an eV or more, which would move or add levels on the valence band's side."]}, "run_times": ["HSE06 single point, with a search for lower states, in our DFT code, 2 runs (72 atoms): 175 to 264 s each on 8 vCPUs (AMD EPYC, Intel Xeon).", "HSE06 relaxation, with a search for lower states, in our DFT code, 9 runs (72 atoms): 117 to 3,527 s each on 8 vCPUs (AMD EPYC, Intel Xeon).", "HSE06 band edges of the host in our DFT code (8 atoms): 15 s on 16 vCPUs (AMD EPYC).", "HSE06 relaxation of the host's own cell in our DFT code (8 atoms): 34 s on 8 vCPUs (AMD EPYC).", "HSE06 band edges of the host in our DFT code (8 atoms): 35 s on 8 vCPUs (Intel Xeon).", "DD-RSH-CAM single point, with a search for lower states, in our DFT code, 2 runs (72 atoms): 173 to 261 s each on 8 vCPUs (AMD EPYC, Intel Xeon).", "DD-RSH-CAM relaxation, with a search for lower states, in our DFT code, 9 runs (72 atoms): 179 to 3,507 s each on 8 vCPUs (AMD EPYC, Intel Xeon).", "DD-RSH-CAM band edges of the host in our DFT code (8 atoms): 25 s on 16 vCPUs (AMD EPYC).", "DD-RSH-CAM relaxation of the host's own cell in our DFT code (8 atoms): 42 s on 8 vCPUs (AMD EPYC).", "DD-RSH-CAM band edges of the host in our DFT code (8 atoms): 39 s on 8 vCPUs (AMD EPYC).", "HSE06 single point of a reference in our DFT code, 2 runs (1 to 2 atoms): 12 to 49 s each on 8 vCPUs (AMD EPYC).", "r²SCAN single point, with a search for lower states, in our DFT code, 4 runs (72 atoms): 29 to 202 s each on 8 vCPUs (AMD EPYC, Intel Xeon).", "r²SCAN single point of a reference in our DFT code, 2 runs (1 to 2 atoms): 3 to 8 s each on 8 vCPUs (AMD EPYC).", "G₀W₀ of the host in our DFT code (8 atoms): 34 s on 16 vCPUs (Intel Xeon).", "G₀W₀ of a doped supercell in our DFT code, 3 runs (72 atoms): 41 to 69 s each on 16 vCPUs (AMD EPYC)."]}